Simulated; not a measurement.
{"material": "amorphous SiO₂/largely crystalline HfO₂ with an oxide layer of 75% Sr and 25% Al", "family": "dipole layers between amorphous silica and largely crystalline hafnia", "design": {"dopant": "Al", "codopant": "Sr", "share": 75}, "added_cations_1e14_per_cm2": {"Al": 1.81, "Sr": 5.44}, "method": "Learned potentials made this structure. NEP89 quenched the two films, and PET-MAD relaxed them, and then, with every mass set to 25 u, melted the middle of the stack at 5000 K, held it at 3200 K for 4.5 ps, cooled it to 1400 K in 9 ps and then to 100 K, and relaxed it. r²SCAN at 500 eV (PAW, Γ point, dipole correction) then relaxed it for up to 12 steps, towards 0.12 eV/Å. Atoms tagged 0 stayed where the potentials put them, and those tagged 2 moved as one body. The undoped stacks' and crystalline oxides' values were calculated beforehand in the DFT code, with the same PAW files. A threshold shift is the vacuum step of a blank, which is the same stack with a layer of HfO₂, less this stack's.", "check_against_measurements": "This method missed its check: for six elements, differences between mean shifts were 0.32 V off, where 0.25 was allowed and predicting no change gives 0.44. That supports a large change's direction, and not its size. The other quantities are unchecked. Measured with Al alone, in other stacks: +40 mV for each 10¹⁴/cm² (Suarez-Segovia et al., IEEE Electron Device Letters), and +0.12 V for 0.56 nm of its oxide (Zheng et al., IEEE Transactions on Electron Devices, 2022). Measured with Sr alone, in other stacks: the most negative of five caps of unknown dose (Kirsch et al., Applied Physics Letters, 2008), whose shifts were 0.25 to 0.6 V in size (Sivasubramani et al., VLSI Symposium 2007).", "limits": "There is no silicon channel, gate metal or fixed charge, and the layer was put at the interface by hand. The potentials have no explicit long-range electrostatics. PET-MAD's energies favour large dipoles more than r²SCAN's do, so it probably exaggerates differences between layers. The slab's free faces can set its gap. The melt's height is fixed by an assumed volume for each oxide, which the added thickness mostly repeats.", "note": "This is one small glass. Its step scatters from glass to glass by 0.6 to 1.2 V, depending on the layer, so only the mean of many is a prediction. A state's shares are as the DFT code divides it among the atoms, and another division would give other shares.", "zero_of_the_shifts": "The blank only adds HfO₂ to HfO₂, which should shift nothing, yet its vacuum step lies 0.26 ± 0.05 V from that of the stack with no layer, for an unknown cause. So the zero of these shifts is unsure by about that much, and those from the blank were mostly more negative than the measured ones.", "threshold_shift_of_all_cells_V": {"mean": -0.864, "standard_error": 0.083, "cells": 128, "mean_from_the_stack_with_no_layer": -0.599}, "r2SCAN": {"vacuum_step_hafnia_less_silica_eV": -0.6, "slab_gap_eV": 4.173, "highest_filled_state_shares": {"O": 0.94, "Si": 0.01, "Hf": 0.01, "Sr": 0.02, "Al": 0.02}, "lowest_empty_state_shares": {"O": 0.39, "Si": 0.0, "Hf": 0.61, "Sr": 0.0, "Al": 0.0}, "threshold_shift_V": -0.407, "largest_force_left_eV_per_angstrom": 0.086, "dopants": {"Al": {"effective_coordination_number": 4.79, "oxygen_bond_angstrom": 1.83, "share_of_its_oxygens_on_Si": 0.62, "share_of_its_oxygens_on_Hf": 0.38}, "Sr": {"effective_coordination_number": 4.96, "oxygen_bond_angstrom": 2.512, "share_of_its_oxygens_on_Si": 0.41, "share_of_its_oxygens_on_Hf": 0.66}}, "Si_O_Si_bridges": 41, "oxygens_on_one_Si": 14, "O_O_bonds": 0}, "structure_from_the_learned_potentials": {"cell_angstrom": [10.5, 10.5, 29.0], "elements": "O Si O Si O O O O O O Si O Si O O O O Si O Si O O O Si O O Si O O O O Si Si Si O O Si O Si O O O O O O O Si Si Si O Si O Si Si O Si O O O O Si O Si Si O O O O O O Si O O Hf O O Hf Hf Hf Hf O Hf O O Hf O Hf Hf Hf Hf O Hf O O O Hf O O Hf Hf O O O O O O O O O O O Hf Hf O O O O O Hf O Hf Hf O Hf Hf O O O Hf O O O O O O O Hf O O O O O O O O O Sr Sr O Sr O Al O Sr Sr O Al Sr O O O", "tags": "01110011101001001010010001100110000011100011000111010000011110111111101121121222211212222111122112211222212212121121222121121112222112111112121111111111111111111", "positions_angstrom": [[3.092, 1.121, 7.621], [9.026, 8.884, 13.174], [5.349, 5.644, 9.838], [6.61, 8.822, 11.252], [2.183, 6.984, 5.83], [3.866, 6.94, 7.87], [1.97, 2.331, 9.453], [9.864, 8.679, 9.315], [0.887, 1.78, 11.741], [9.058, 6.115, 8.539], [10.392, 10.072, 10.09], [5.565, 9.463, 7.462], [1.804, 0.98, 8.586], [0.08, 6.529, 10.627], [3.583, 2.873, 5.807], [0.832, 9.074, 6.468], [6.861, 1.6, 9.826], [8.568, 6.41, 7.028], [1.508, 10.227, 9.564], [7.041, 9.083, 8.024], [3.903, 4.361, 8.104], [9.917, 7.491, 13.091], [1.005, 6.893, 8.141], [4.42, 4.039, 6.59], [9.868, 6.897, 6.139], [6.325, 7.266, 11.653], [9.172, 2.582, 14.776], [9.535, 0.22, 5.46], [8.294, 2.97, 8.089], [9.617, 3.912, 15.638], [5.422, 9.777, 11.674], [8.001, 0.454, 5.993], [0.483, 0.132, 6.195], [3.167, 1.306, 6.016], [6.786, 10.088, 5.255], [8.024, 4.979, 6.406], [2.801, 5.408, 11.629], [2.658, 4.031, 15.566], [3.519, 2.952, 16.439], [7.524, 7.674, 7.27], [7.779, 2.079, 5.814], [0.487, 0.898, 7.642], [6.827, 8.933, 9.606], [9.576, 5.054, 12.517], [7.997, 10.326, 7.522], [5.934, 3.531, 6.796], [3.774, 6.914, 6.226], [8.322, 2.114, 9.563], [2.202, 2.357, 11.09], [0.059, 9.77, 11.661], [7.532, 3.424, 6.738], [4.318, 5.644, 12.271], [3.947, 5.738, 8.977], [5.308, 9.598, 5.865], [4.627, 8.132, 5.514], [0.841, 7.464, 6.617], [4.285, 0.281, 5.448], [8.288, 3.071, 13.453], [8.04, 9.149, 11.931], [9.438, 0.863, 9.738], [8.383, 3.98, 12.096], [4.343, 5.45, 5.762], [10.239, 7.088, 9.177], [5.766, 5.788, 11.411], [8.752, 3.227, 10.732], [1.678, 6.156, 12.59], [2.374, 3.896, 11.592], [2.822, 5.981, 10.109], [9.817, 10.115, 13.895], [1.712, 0.873, 5.383], [0.061, 6.306, 12.202], [6.919, 4.762, 11.93], [3.729, 3.077, 21.738], [4.057, 9.634, 16.398], [2.768, 3.315, 17.883], [8.929, 8.323, 23.693], [9.007, 9.941, 15.869], [10.226, 3.072, 23.321], [2.315, 8.324, 22.22], [4.978, 3.072, 23.323], [6.45, 10.072, 21.931], [6.356, 1.305, 17.251], [10.28, 4.331, 18.595], [8.978, 6.571, 21.735], [8.881, 10.157, 19.581], [8.929, 1.325, 23.693], [10.226, 6.572, 23.321], [10.227, 10.071, 23.322], [7.563, 1.322, 22.217], [0.77, 4.243, 16.839], [2.451, 8.372, 20.226], [3.731, 3.208, 19.625], [5.386, 2.434, 18.903], [8.978, 10.071, 21.736], [3.68, 8.325, 23.696], [6.476, 4.37, 18.259], [2.692, 1.255, 19.854], [3.68, 4.829, 23.697], [2.314, 4.825, 22.221], [3.403, 6.581, 19.59], [7.184, 5.768, 17.162], [0.87, 4.822, 23.743], [3.68, 1.326, 23.696], [8.93, 4.824, 23.694], [1.201, 6.574, 21.932], [0.086, 1.918, 14.298], [8.98, 3.073, 21.735], [6.123, 8.322, 23.741], [0.754, 2.143, 16.878], [6.451, 3.072, 21.932], [2.634, 9.713, 17.971], [4.977, 10.072, 23.322], [1.177, 0.74, 18.309], [0.15, 9.464, 18.813], [6.122, 1.322, 23.744], [9.5, 8.156, 16.779], [1.201, 3.073, 21.934], [1.201, 10.074, 21.933], [7.564, 4.822, 22.218], [7.796, 1.312, 20.136], [2.313, 1.324, 22.221], [1.061, 8.168, 16.997], [4.913, 7.943, 16.264], [7.563, 8.323, 22.218], [3.85, 9.753, 19.646], [2.462, 4.814, 20.189], [5.139, 10.354, 18.129], [3.729, 10.074, 21.737], [4.977, 6.572, 23.321], [6.45, 6.572, 21.931], [3.73, 6.575, 21.737], [7.909, 10.343, 17.66], [8.033, 8.416, 20.002], [0.872, 8.323, 23.745], [10.274, 1.426, 19.504], [1.951, 6.831, 18.255], [8.96, 3.008, 19.523], [0.735, 6.172, 16.116], [7.66, 4.602, 19.942], [0.872, 1.322, 23.745], [7.764, 2.813, 17.889], [6.122, 4.821, 23.743], [4.837, 8.029, 19.448], [2.043, 0.379, 13.9], [8.105, 8.609, 14.54], [5.149, 3.089, 16.469], [10.061, 6.663, 19.606], [6.682, 8.009, 17.911], [2.429, 8.536, 15.621], [3.281, 6.388, 15.037], [5.554, 0.331, 15.646], [1.358, 1.151, 15.367], [4.747, 5.068, 19.054], [4.891, 0.606, 9.674], [8.795, 6.263, 15.347], [8.291, 1.442, 15.567], [0.582, 0.537, 12.908], [4.408, 0.715, 13.353], [0.507, 10.299, 16.351], [3.604, 1.641, 11.381], [3.083, 1.396, 16.06]]}, "structure_after_r2SCAN": {"cell_angstrom": [10.5, 10.5, 29.0], "elements": "O Si O Si O O O O O O Si O Si O O O O Si O Si O O O Si O O Si O O O O Si Si Si O O Si O Si O O O O O O O Si Si Si O Si O Si Si O Si O O O O Si O Si Si O O O O O O Si O O Hf O O Hf Hf Hf Hf O Hf O O Hf O Hf Hf Hf Hf O Hf O O O Hf O O Hf Hf O O O O O O O O O O O Hf Hf O O O O O Hf O Hf Hf O Hf Hf O O O Hf O O O O O O O Hf O O O O O O O O O Sr Sr O Sr O Al O Sr Sr O Al Sr O O O", "tags": "01110011101001001010010001100110000011100011000111010000011110111111101121121222211212222111122112211222212212121121222121121112222112111112121111111111111111111", "positions_angstrom": [[3.092, 1.121, 7.621], [8.922, 8.727, 13.18], [5.339, 5.611, 9.835], [6.587, 8.737, 11.239], [2.183, 6.984, 5.83], [3.866, 6.94, 7.87], [1.913, 2.322, 9.456], [9.853, 8.664, 9.251], [0.858, 1.699, 11.746], [9.058, 6.115, 8.539], [10.4, 10.033, 10.044], [5.565, 9.463, 7.462], [1.804, 0.98, 8.586], [0.056, 6.502, 10.613], [3.583, 2.873, 5.807], [0.832, 9.074, 6.468], [6.84, 1.494, 9.708], [8.568, 6.41, 7.028], [1.524, 10.197, 9.52], [7.041, 9.083, 8.024], [3.903, 4.361, 8.104], [9.857, 7.37, 13.082], [1.005, 6.893, 8.141], [4.42, 4.039, 6.59], [9.868, 6.897, 6.139], [6.305, 7.187, 11.652], [9.126, 2.399, 14.728], [9.535, 0.22, 5.46], [8.294, 2.97, 8.089], [9.572, 3.713, 15.601], [5.412, 9.694, 11.684], [8.001, 0.454, 5.993], [0.483, 0.132, 6.195], [3.167, 1.306, 6.016], [6.786, 10.088, 5.255], [8.024, 4.979, 6.406], [2.77, 5.339, 11.606], [2.615, 3.826, 15.474], [3.476, 2.751, 16.348], [7.524, 7.674, 7.27], [7.779, 2.079, 5.814], [0.487, 0.898, 7.642], [6.795, 8.881, 9.595], [9.539, 4.952, 12.464], [7.997, 10.326, 7.522], [5.934, 3.531, 6.796], [3.774, 6.914, 6.226], [8.299, 2.047, 9.522], [2.161, 2.292, 11.091], [0.085, 9.68, 11.586], [7.532, 3.424, 6.738], [4.287, 5.554, 12.256], [3.947, 5.738, 8.977], [5.308, 9.598, 5.865], [4.627, 8.132, 5.514], [0.841, 7.464, 6.617], [4.285, 0.281, 5.448], [8.256, 2.951, 13.416], [8.037, 9.037, 11.878], [9.436, 0.819, 9.706], [8.34, 3.878, 12.079], [4.343, 5.45, 5.762], [10.235, 7.078, 9.168], [5.739, 5.712, 11.412], [8.687, 3.137, 10.711], [1.633, 6.066, 12.566], [2.344, 3.832, 11.579], [2.808, 5.947, 10.102], [9.741, 9.956, 13.838], [1.712, 0.873, 5.383], [0.02, 6.214, 12.176], [6.873, 4.664, 11.928], [3.651, 2.827, 21.651], [3.996, 9.416, 16.316], [2.723, 3.105, 17.789], [8.852, 8.073, 23.605], [8.938, 9.753, 15.828], [10.149, 2.822, 23.233], [2.237, 8.075, 22.132], [4.901, 2.823, 23.235], [6.372, 9.823, 21.843], [6.268, 1.087, 17.204], [10.216, 4.087, 18.514], [8.901, 6.322, 21.647], [8.812, 9.92, 19.503], [8.852, 1.075, 23.605], [10.148, 6.322, 23.233], [10.15, 9.822, 23.234], [7.486, 1.073, 22.13], [0.732, 4.034, 16.779], [2.372, 8.123, 20.132], [3.656, 2.972, 19.54], [5.309, 2.21, 18.81], [8.901, 9.821, 21.648], [3.603, 8.076, 23.608], [6.415, 4.155, 18.181], [2.608, 1.018, 19.762], [3.602, 4.579, 23.609], [2.236, 4.576, 22.134], [3.325, 6.329, 19.507], [7.143, 5.558, 17.102], [0.793, 4.573, 23.655], [3.602, 1.076, 23.608], [8.852, 4.574, 23.606], [1.124, 6.325, 21.844], [0.038, 1.74, 14.244], [8.902, 2.823, 21.647], [6.045, 8.072, 23.653], [0.723, 1.93, 16.81], [6.374, 2.822, 21.844], [2.556, 9.487, 17.882], [4.9, 9.822, 23.234], [1.107, 0.51, 18.237], [0.068, 9.228, 18.718], [6.044, 1.072, 23.656], [9.426, 7.933, 16.689], [1.123, 2.823, 21.846], [1.123, 9.825, 21.845], [7.487, 4.573, 22.13], [7.706, 1.065, 20.04], [2.236, 1.074, 22.134], [0.992, 7.947, 16.919], [4.842, 7.724, 16.161], [7.486, 8.073, 22.13], [3.763, 9.496, 19.562], [2.388, 4.567, 20.102], [5.064, 10.116, 18.054], [3.651, 9.824, 21.65], [4.9, 6.322, 23.233], [6.372, 6.322, 21.843], [3.652, 6.326, 21.649], [7.842, 10.125, 17.59], [7.957, 8.177, 19.904], [0.794, 8.073, 23.657], [10.19, 1.185, 19.416], [1.894, 6.584, 18.147], [8.885, 2.765, 19.44], [0.671, 5.953, 16.017], [7.607, 4.379, 19.858], [0.794, 1.072, 23.657], [7.695, 2.595, 17.815], [6.044, 4.572, 23.655], [4.751, 7.783, 19.34], [1.98, 0.181, 13.842], [7.982, 8.444, 14.502], [5.105, 2.882, 16.386], [9.902, 6.402, 19.481], [6.607, 7.796, 17.82], [2.35, 8.326, 15.546], [3.203, 6.2, 14.98], [5.495, 0.113, 15.586], [1.302, 0.945, 15.31], [4.685, 4.828, 18.985], [4.854, 0.482, 9.689], [8.74, 6.044, 15.275], [8.242, 1.251, 15.49], [0.526, 0.396, 12.86], [4.329, 0.626, 13.354], [0.438, 10.088, 16.28], [3.563, 1.567, 11.347], [3.041, 1.198, 15.96]]}, "run_times": ["melt and quench of 2 cells with the learned potential PET-MAD, 64 runs (161 atoms): 2,512 to 5,317 s each on 4 vCPUs (AMD EPYC, Intel Xeon).", "r²SCAN relaxation, 128 runs (161 atoms): 124 to 1,238 s each on 16 vCPUs (AMD EPYC, Intel Xeon).", "HSE06 single point, 4 runs (161 atoms): 548 to 778 s each on 16 vCPUs (AMD EPYC, Intel Xeon)."]}